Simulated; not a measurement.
{"formula": "CrPd3", "space_group": "I4/mmm", "property": "magnetocrystalline anisotropy and orbital moments", "method": {"name": "r²SCAN with spin–orbit coupling, in the projected form, by second variation, summed by tetrahedra", "program": "dft", "known_error": "On 20 ferromagnetic metals in our tests, given their measured structures and orders, it had the measured easy direction for 16 and the anisotropy constant within a factor of two for 10, but another order can reverse its sign. r²SCAN has no unique form for spins that can tilt. On 60 random magnets with small cells, in the DFT code but with smearing, older PAW data and coarser k-meshes, the spin–orbit part in its multicollinear form, which we trust less, differed from the projected form's by a median of 21%, and had the other sign for 6. In the projected form, second variation came within 10% of self-consistent runs for 56 of the 58 of those that had both."}, "notes": ["The anisotropy is for 0 K, and includes the dipolar energy. We haven't tested the orbital moments against measurements.", "An element's sites are numbered as they come in the structure.", "The remaining notes are on the crystal's structure and ground state.", "r²SCAN puts the magnetic metals Cr, Fe and Co too low in energy beside many of their compounds, so one that has been made can seem unstable, most of all where that element is among its competing phases.", "r²SCAN can give a metal moments that are too large, or that the real one lacks, and can choose the wrong order."], "structure": {"cell": {"a": 3.887, "c": 15.626}, "sites": [["Cr", "4e", 0, 0, 0.1252], ["Pd", "4c", 0, 0.5, 0], ["Pd", "4d", 0, 0.5, 0.25], ["Pd", "4e", 0, 0, 0.3752]], "relaxed_in": "r²SCAN", "starting_structure": "a guess, made by putting other elements into another crystal's structure, and relaxing or resizing it with learned potentials"}, "values": {"anisotropy_constant_MJ_per_m3": 0.96, "anisotropy_energy_meV_per_magnetic_atom": 0.35, "easy_axis": "[110]", "hard_axis": "c", "direction_is_clear_of_the_k_point_error": true, "orbital_moments_μB": {"spins along [110]": {"Cr": 0.026, "Pd3": -0.011}, "spins along [1 −1 0]": {"Cr": 0.02, "Pd3": 0.024}}}, "ground_state": {"method": "r²SCAN", "program": "dft", "energy_above_hull_meV_per_atom": 7, "magnetic_order": "antiferromagnetic"}, "notes_on_the_results": {"notes": ["In the calculated order, spins are opposed in all of the Cr–Cr pairs at 3.89 Å and in all at 3.91 Å. The real crystal's pattern can be another.", "Spin–orbit coupling is added to the collinear state by second variation. In r²SCAN the spin moments within atomic spheres are Cr ±3.39, Pd3 ±0.08 μB.", "The easiest direction is [110]. Spins along [1 −1 0] cost 0.354 meV per magnetic atom more, and along c, the hardest, 0.383. The barrier between the first two is K = 0.96 MJ/m³, to within about 0.13 from the k-points and how they are summed. The order has less symmetry than the crystal, and this is for the domain whose spins are reversed by the shortest step along [1 −1 1] and kept by that along [111].", "In meV per magnetic atom, the energy along [1 −1 0] less that along [110] is made of +0.273 from spin–orbit coupling in second variation with smearing, +0.094 from removing the smearing and −0.013 from the dipolar fields between the atoms (without a sample's shape). Half the change in each element's spin–orbit energy is Cr −0.051, Pd +0.287. That splits what two elements cause together equally between them, and would add up to the first part if second order were exact.", "Orbital moments are means over a site's atoms, projected on orthogonalised (Löwdin) atomic orbitals, in second variation, and positive where parallel to the atom's spin.", "The dipolar part is summed over the spin density of the run without spin–orbit coupling. It leaves out each atom's field on itself, taking an atom to be all the points that lie nearest to it.", "In its projected form, r²SCAN sees the spin density only along the direction that is being tested, so a tilt of the spins away from that direction has no exchange field.", "The finest k-mesh has 8,100 points. The directions' energies are summed on it by tetrahedra, which have no smearing but converge more slowly with the k-mesh. The density, the spin and orbital moments and the elements' shares have a Gaussian smearing of 0.1 eV. The PAW data and the cutoff, of 528 eV, are the defaults of the DFT code.", "The remaining notes are on the crystal's structure and ground state.", "The crystal lies 7 meV per atom above another structure of this formula, one from the Materials Project in space group Pm-3m."]}, "run_times": {"this_property": ["r²SCAN single point (16 atoms, 300 k-points, spin-polarised): 37 s on 8 vCPUs (Intel Xeon).", "NumPy and SciPy, dipolar sum over the spin density: 5 s on 8 vCPUs (Intel Xeon).", "r²SCAN single point with force-theorem magnetic anisotropy, continued from the converged state, 2 runs (16 atoms, 300 k-points, spin-polarised): 8.9 min (2,400-point k-mesh for the non-self-consistent bands) and 23 min (8,100-point k-mesh for the non-self-consistent bands) on 8 vCPUs (Intel Xeon).", "Together these used 4.4 vCPU-hours."]}}